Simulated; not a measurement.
{"material": "A free film of anatase (I4₁/amd) TiO2 with (101) faces, 2 layers of cations thick, at its crystal's own lattice, bare", "series": ["A free film of anatase (I4₁/amd) TiO2 with (101) faces, at its crystal's own lattice, bare. What changes is the thickness."], "method": "Plane-wave PAW DFT in VASP 6.6.1, with static nuclei and a 600 eV cutoff, on a neutral periodic film of Ti4O8 with 14 Å of vacuum and a dipole correction. It was cut from the crystal's r²SCAN+rVV10 structure (indexed on a cell of 3.775, 3.775 and 9.530 Å at 90.0°, 90.0° and 90.0°), with a face of 3.775 × 5.462 Å at 69.8°. Energies are on a 2×3 k-mesh that is shifted off Γ. Levels are on a 4×2 one with Γ, which can miss a band's edge, and so are HSE06's energies, as differences from r²SCAN+rVV10's. One-shot HSE06 is HSE06's energy and levels on r²SCAN+rVV10's orbitals, without self-consistency. There is no vibrational energy, substrate or electrode. The learned potential PET-MAD, with an electrostatic term of ours, relaxed 262 arrangements of a face on 2 cuts of the crystal, with the inside held, and then 15 whole films. With its steps, r²SCAN+rVV10 relaxed 1 structure. No larger cell was searched, and no other phase unless the film fell into it. Every atom was free, with no symmetry. The other functionals' values are single points on that structure and on its crystal's. By our own marks, a film keeps its phase if at most a twentieth of its middle layers' bonds break, as few are new, and as vectors they lie within 0.35 Å of the crystal's on average. A bond that moves by over 1.2 Å counts as broken.", "known_errors": ["r²SCAN+rVV10's bare surface energies, as means over Wulff shapes, against 17 measured on oxides, nearly all by calorimetry on powders: 28% off on average (our mark is 25%), and 7 are too large in size; the changes between them are 79% off (mark 50%), and 37 of 49 go the right way. This missed our marks. The measurements disagree too: monoclinic ZrO2 has 3.45 J/m² by its heat of solution (Radha et al., 2009), and 1.93 by that of adsorbing water (Drazin and Castro, 2015).", "r²SCAN+rVV10's shifts of the outer atoms, against 18 from diffraction on TiO2, Al2O3, MgO and ZnO: 64% off on average (our mark is 40%), and 12 are too large in size; 16 of 18 have the right sign. This missed our marks.", "The crystals' ionisation energies in HSE06, one-shot or self-consistent, against 9 from photoemission on oxides and GaN: 7% off on average (our mark is 10%), and 3 are too large in size; the changes between them are 71% off (mark 50%), and 24 of 27 go the right way. This missed our marks.", "A search with twice the effort, from another seed, found a lower form, by over 0.02 J/m², in 0 of 40 bare films that keep their phase. The largest gain was 0.00 J/m², or 0% of their mean surface energy.", "The records give the forms so found, but a film with no such start may have missed as much.", "In PBEsol, Quantum ESPRESSO's energies for each area differ from VASP's by 1.1% on average, in 82 of our bare films.", "On average over the 83 of our bare TiO2 films that had both, one-shot HSE06 differs from self-consistent HSE06 by 1.2% in the energy for each area, -0.04 eV (-0.4%) in the ionisation energy and +0.40 eV (+10.1%) in the gap.", "All these functionals put the anatase, brookite and α-PbO₂-type crystals under rutile, but calorimetry has the first two 27 and 7 meV per cation over it (Ranade et al., 2002), so comparisons of TiO2's phases are biased against rutile."], "thickness_at_the_crystal's_density_nm": 0.7, "r²SCAN+rVV10_phase": "Of the 18 bonds that its middle has as cut, it has broken 0, and it has made 0 new. As vectors they lie 0.25 Å from the crystal's. The coordination there is 5.1. So it keeps its phase.", "energies": {"about": "The film's energy over that of its crystal, for the area of its two faces, so it's their mean.", "surface_energy_J_per_m2": {"r²SCAN+rVV10": 0.773, "r²SCAN": 0.602, "PBEsol": 0.519, "LDA": 0.709, "one-shot HSE06": 0.504, "HSE06": 0.515, "spread_as_percent_of_the_main_value": 35}, "the_compound's_usual_phase": "rutile (P4₂/mnm)", "the_film's_energy_over_that_phase's_crystal_meV_per_cation": {"r²SCAN+rVV10": 462.1, "r²SCAN": 320.7, "PBEsol": 250.2, "LDA": 392.0, "one-shot HSE06": 213.6, "HSE06": 219.0}, "its_own_crystal's_part_of_that_meV_per_cation": {"r²SCAN+rVV10": -4.3, "r²SCAN": -42.5, "PBEsol": -63.4, "LDA": -35.8, "one-shot HSE06": -90.5, "HSE06": -91.7}}, "r²SCAN+rVV10_stress": {"about": "The film's stress beyond its crystal's, as the mean of its two faces. It's positive where a face would shrink, and x is along the cell's first axis.", "surface_stress_N_per_m": {"xx": 1.77, "yy": 0.17, "xy": 0.0}}, "levels_eV": {"the_top's_vacuum_over_the_bottom's": {"r²SCAN+rVV10": 0.0, "r²SCAN": 0.0, "PBEsol": 0.0, "LDA": 0.0, "HSE06": 0.0}, "about_the_edges": "Against the vacuum beside each face. The film's own edges are its last filled and first empty levels, wherever in the film they lie. The crystal's edges are those of the bulk, placed by the mean potential at the middle layers' cations, so they leave out surface states and confinement.", "the_film's_own_edges": {"r²SCAN+rVV10": {"top": {"ionisation_energy": 8.01, "electron_affinity": 4.74}, "bottom": {"ionisation_energy": 8.01, "electron_affinity": 4.74}, "gap": 3.27}, "one-shot HSE06": {"top": {"ionisation_energy": 8.71, "electron_affinity": 3.88}, "bottom": {"ionisation_energy": 8.71, "electron_affinity": 3.88}, "gap": 4.83}, "HSE06": {"top": {"ionisation_energy": 8.75, "electron_affinity": 4.3}, "bottom": {"ionisation_energy": 8.75, "electron_affinity": 4.3}, "gap": 4.45}}, "the_crystal's_edges": {"r²SCAN+rVV10": {"top": {"ionisation_energy": 7.53, "electron_affinity": 4.99}, "bottom": {"ionisation_energy": 7.53, "electron_affinity": 4.99}, "gap": 2.54}, "one-shot HSE06": {"top": {"ionisation_energy": 8.22, "electron_affinity": 4.17}, "bottom": {"ionisation_energy": 8.22, "electron_affinity": 4.17}, "gap": 4.05}, "HSE06": {"top": {"ionisation_energy": 8.24, "electron_affinity": 4.57}, "bottom": {"ionisation_energy": 8.24, "electron_affinity": 4.57}, "gap": 3.67}}}, "r²SCAN+rVV10_structure": {"about": "Coordinations are Hoppe's effective ones, with their weighted bond lengths. An anion's charge is Bader's, with its hydrogens'. A face's anions are those down to 1.2 Å under its outer layer of cations.", "space_group_within_0.05_A": "C2/m", "its_cut_leaves_two_like_faces": true, "the_crystal": {"coordination": 6.0, "bond_A": 1.945, "bader_charge_e": 2.36, "anions": ["4 O on 3 cations at 1.95 Å, -1.18 e"]}, "layers_of_cations_from_the_top": {"coordination": [5.1, 5.1], "bond_A": [1.914, 1.914], "bader_charge_e": [2.3, 2.3]}, "spacings_between_them_A": [3.485], "their_changes_from_the_crystal's_percent": [-0.7], "each_face's_anions_and_any_foreign_ones_inside": {"top": ["1 O on 2 cations at 1.82 Å, -1.02 e", "2 O on 3 cations at 1.96 Å, -1.21 e"], "bottom": ["1 O on 2 cations at 1.82 Å, -1.02 e", "2 O on 3 cations at 1.96 Å, -1.21 e"]}, "cell_A": [[3.775, 0.0, 0.0], [1.887, 5.125, 0.0], [0.0, 0.0, 19.8]], "fractional_positions": {"O": "0.8111 0.3784 0.6463; 0.5106 0.9792 0.6106; 0.1555 0.6895 0.5776; 0.8648 0.2706 0.5240; 0.6391 0.7217 0.4760; 0.3486 0.3028 0.4225; 0.9933 0.0131 0.3893; 0.6929 0.6139 0.3537", "Ti": "0.9625 0.0754 0.5983; 0.6927 0.6150 0.5777; 0.8113 0.3773 0.4223; 0.5414 0.9169 0.4016"}}, "run_times": ["a crystal's r²SCAN+rVV10 relaxation in VASP, with steps from PET-MAD, 2 runs (6 atoms): 218 to 370 s each on 8 vCPUs (AMD EPYC, Intel Xeon).", "a search of the faces with the learned potential PET-MAD, 3 runs (12 atoms): 63 to 81 s each on 16 vCPUs (AMD EPYC, Intel Xeon).", "a film's r²SCAN+rVV10 relaxation in VASP, with steps from PET-MAD (12 atoms): 433 s on 8 vCPUs (AMD EPYC).", "relaxations with the learned potential PET-MAD (12 atoms): 16 s on 8 vCPUs (AMD EPYC).", "a film's single points in VASP, in r²SCAN+rVV10, r²SCAN, PBEsol and the LDA, with Bader's charges by critic2 (12 atoms): 338 s on 8 vCPUs (AMD EPYC).", "a film's one-shot HSE06 single point in VASP, after one in r²SCAN+rVV10 (12 atoms): 127 s on 16 vCPUs (AMD EPYC).", "a film's HSE06 single point in VASP, after one in r²SCAN+rVV10 (12 atoms): 567 s on 16 vCPUs (Intel Xeon).", "a crystal's single points in VASP, in r²SCAN+rVV10, r²SCAN, PBEsol and the LDA, with Bader's charges by critic2, 3 runs (6 atoms): 102 to 302 s each on 8 vCPUs (AMD EPYC, Intel Xeon).", "a crystal's one-shot HSE06 single point in VASP, after one in r²SCAN+rVV10, 3 runs (6 atoms): 72 to 351 s each on 8 vCPUs (AMD EPYC, Intel Xeon).", "a crystal's HSE06 single point in VASP, after one in r²SCAN+rVV10, 2 runs (6 atoms): 1,172 to 1,306 s each on 16 vCPUs (AMD EPYC).", "a crystal's HSE06 single point in VASP, after one in r²SCAN+rVV10 (6 atoms): 2,179 s on 32 vCPUs (AMD EPYC).", "a crystal's r²SCAN+rVV10 relaxation in VASP, with steps from PET-MAD, 2 runs (12 to 24 atoms): 394 to 976 s each on 16 vCPUs (AMD EPYC, Intel Xeon)."]}